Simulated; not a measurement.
{"formula": "Ba8Sn4S15", "space_group": "Pca2_1", "property": "a calculation that gave no result", "of": "relaxed structure and ground state", "method": {"name": "rVV10", "program": "VASP 6.6.1", "in_general": "The crystal is relaxed with density functional theory in VASP, a plane-wave PAW code, using rVV10, a nonlocal van der Waals functional, with spin. DFT starts from a learned potential's guess (PET-MAD or PET-OMat) where that lies near the starting structure, and from the starting structure too where the guess goes far. A few collinear magnetic orders are tried wherever a moment survives, and the relaxation keeps the starting symmetry unless such an order lowers it. All this is at 0 K, for perfectly ordered crystals, without zero-point energy, spin–orbit coupling or a Hubbard U. VASP gives the energies, forces and stresses, and our own optimiser moves the atoms and the cell, with the stress corrected for the finite cutoff."}, "notes": ["Its times may leave out other runs that it had begun."], "structure": {"relaxed_in": null, "starting_structure": "a measured one from the Crystallography Open Database", "before_relaxation": {"space_group": "Pca2_1", "cell": {"a": 28.715, "b": 8.508, "c": 25.367}, "sites": [["Ba", "4a", 0.0126, 0.155, 0], ["Ba", "4a", 0.0182, 0.5545, 0.1428], ["Ba", "4a", 0.0201, 0.0617, 0.3128], ["Ba", "4a", 0.0239, 0.3533, 0.4631], ["Ba", "4a", 0.1069, 0.7438, 0.3759], ["Ba", "4a", 0.1172, 0.7947, 0.7213], ["Ba", "4a", 0.1237, 0.4208, 0.9069], ["Ba", "4a", 0.1281, 0.292, 0.7212], ["Ba", "4a", 0.1313, 0.9082, 0.1941], ["Ba", "4a", 0.1314, 0.9448, 0.5412], ["Ba", "4a", 0.1374, 0.394, 0.2546], ["Ba", "4a", 0.1377, 0.7536, 0.0368], ["Ba", "4a", 0.2237, 0.5648, 0.4554], ["Ba", "4a", 0.225, 0.084, 0.9904], ["Ba", "4a", 0.242, 0.4481, 0.1246], ["Ba", "4a", 0.248, 0.9487, 0.3218], ["Sn", "4a", 0.0038, 0.0591, 0.1528], ["Sn", "4a", 0.0069, 0.5638, 0.306], ["Sn", "4a", 0.1179, 0.3267, 0.0725], ["Sn", "4a", 0.122, 0.9118, 0.8902], ["Sn", "4a", 0.1266, 0.4293, 0.5622], ["Sn", "4a", 0.1437, 0.1656, 0.403], ["Sn", "4a", 0.2374, 0.4333, 0.8101], ["Sn", "4a", 0.2435, 0.9207, 0.6379], ["S", "4a", 0.019, 0.2703, 0.8754], ["S", "4a", 0.0418, 0.0651, 0.7185], ["S", "4a", 0.0433, 0.7652, 0.6038], ["S", "4a", 0.0449, 0.5318, 0.7425], ["S", "4a", 0.049, 0.8962, 0.0959], ["S", "4a", 0.0572, 0.7427, 0.8804], ["S", "4a", 0.0585, 0.493, 0.0175], ["S", "4a", 0.0601, 0.207, 0.201], ["S", "4a", 0.0618, 0.3917, 0.348], ["S", "4a", 0.0639, 0.257, 0.5784], ["S", "4a", 0.0655, 0.0273, 0.4373], ["S", "4a", 0.0646, 0.71, 0.2578], ["S", "4a", 0.1063, 0.6027, 0.4906], ["S", "4a", 0.114, 0.0793, 0.9661], ["S", "4a", 0.1334, 0.5503, 0.1401], ["S", "4a", 0.1372, 0.0476, 0.3097], ["S", "4a", 0.143, 0.0451, 0.8121], ["S", "4a", 0.154, 0.5554, 0.6393], ["S", "4a", 0.1642, 0.5537, 0.7987], ["S", "4a", 0.1698, 0.037, 0.6505], ["S", "4a", 0.1839, 0.4257, 0.015], ["S", "4a", 0.1883, 0.7699, 0.9224], ["S", "4a", 0.1893, 0.9266, 0.4327], ["S", "4a", 0.1919, 0.2851, 0.5299], ["S", "4a", 0.1932, 0.0919, 0.1142], ["S", "4a", 0.199, 0.6047, 0.3312], ["S", "4a", 0.2326, 0.2789, 0.8884], ["S", "4a", 0.235, 0.7611, 0.2101], ["S", "4a", 0.2425, 0.7746, 0.5566], ["S", "4a", 0.2443, 0.267, 0.2382]]}}, "notes_on_the_results": {"notes": ["It was stopped before it finished."]}, "run_times": {"this_calculation": ["The learned potential PET-MAD, first guess at the structure, which DFT may not use (216 atoms): 28 s on 4 vCPUs (Intel Xeon).", "VASP, rVV10 single point (216 atoms, 3 k-points, spin-polarised, light settings): 4.1 h on 32 vCPUs (AMD EPYC).", "The learned potential PET-OMat, finite-difference Hessian to precondition DFT's relaxation (216 atoms): 3.4 min on 4 vCPUs (AMD EPYC).", "VASP, rVV10 relaxation, unfinished (216 atoms, 3 k-points): 10 h on 32 vCPUs (AMD EPYC).", "Together these used 451 vCPU-hours."]}}